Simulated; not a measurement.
{"material": "amorphous Ca₀.₆Si₀.₄O₁.₄ on Si", "family": "amorphous insulators on silicon, germanium and other cubic channels", "design": {"channel": "Si", "host": "Ca", "guest": "Si", "share": 0.4, "nitrogen": 0}, "what": "band alignment of amorphous Ca₀.₆Si₀.₄O₁.₄ and Si(001), as the mean of 10 stacks", "method": "A stack is periodic, with two abrupt interfaces on Si(001), and has no native oxide, interlayer, hydrogen or fixed charge. The insulator has just enough extra anions to take the electrons of the faces' cut bonds. The insulator was melted and quenched between the faces by the learned potential PET-MAD, with every mass set to 25 u, under restraints that keep the channel whole, its back bonds free of anions, the anions apart and the film unpolarised. Then r²SCAN relaxed it for up to about eight steps at one k-point, with the channel's inner planes held, and lined up the two sides by the potentials at their atoms. The insulator's edges are medians over 6 cells of the glass alone, which PET-MAD quenched and r²SCAN relaxed. They are from PBE0 with 1/ε∞ of exact exchange, in one snapshot of PET-MAD's zero-point and 300 K vibrations. The channel's edges are HSE06's at r²SCAN's lattice, with the valence edge raised as spin–orbit coupling raises r²SCAN's. The code is our DFT code, but for the channel's lattice and spin–orbit shift and the glass's ε∞, which are VASP's. The optical permittivity is from r²SCAN in VASP.", "check_against_measurements": {"summary": "This method failed its check, against internal photoemission from one group on 12 channels and photoemission from seven groups on silicon. Between channels, a change in the insulator's conduction edge over the channel's valence edge was 0.68 eV off (root mean square), where 0.5 was allowed and predicting no change gives 0.70. A change of insulator was 0.69 eV off for electrons, against 0.64, and 0.87 for holes, against 0.92. Without silica, both were about twice as far off as predicting no change. Against internal photoemission, the conduction edges of insulators other than silica lay 0.5 eV too low on silicon, on average, and 0.5 eV too high on germanium. Barriers for holes were 0.7 eV too high on average, and Al₂O₃'s and HfO₂'s on silicon 0.9 to 2.3 eV too high. Nine of the alloy channels weren't compared, SiGe among them. The channel's gap, which the barrier for electrons subtracts, is unchecked, as are the density, the permittivity and the bonds.", "properties": {}}, "caveats": ["The potential feels no long-range field, and it sets where the ions near the interface end up, and so the interface's dipole. Melting eight pairs again in r²SCAN moved their mean barriers by up to 0.7 eV, and the standard errors leave that out.", "A stack has a gap if r²SCAN gives it over 0.3 eV at its one k-point. The others are averaged in, and the mean is unsound if they are the majority.", "By our own rule, a cell is partly crystallised if its cations' strongest Bragg peak is over half a perfect crystal's. Glassy ones have 0.15 to 0.4 of it, and some lie between.", "The hybrid's gaps of these glasses can miss those of real films by about 2 eV either way. Silica's is 9.9 eV against a measured 8.9 (Afanas'ev and Stesmans, 2000)."], "percent_of_stacks_with_a_gap": 100.0, "channel_gap_ev": 1.117, "values": {"electron_barrier_ev": 1.886, "hole_barrier_ev": 3.772, "insulator_gap_ev": 6.775, "density_g_cm3": 2.735, "optical_permittivity": 2.666}, "standard_errors_of_sampling": {"electron_barrier_ev": 0.162, "hole_barrier_ev": 0.149, "insulator_gap_ev": 0.221, "density_g_cm3": 0.039, "optical_permittivity": 0.027}, "standard_deviation_between_stacks_ev": 0.322, "with_the_glass_edges_from": {"r2scan": {"electron_barrier_ev": 1.03, "hole_barrier_ev": 2.098}, "hse06": {"electron_barrier_ev": 1.276, "hole_barrier_ev": 2.834}, "dielectric_dependent_pbe0_at_rest": {"electron_barrier_ev": 1.99, "hole_barrier_ev": 3.979}}, "partly_crystallised_but_counted_with_the_rest": {"stacks": "0 of 10", "cells_of_the_glass": "0 of 6"}, "definitions": "The barrier for holes is the channel's valence edge less the insulator's, and that for electrons is the insulator's conduction edge less the channel's. By our own rule, the glass's valence edge passes over one filled level for every 20 anions, which in oxides usually puts it 0.2 to 0.7 eV under the highest, and with nitrogen can put it further. Its conduction edge passes over up to as many empty levels that are spread over fewer than ten atoms.", "run_times": ["r²SCAN and HSE06 on the channel's crystal in our DFT code (8 atoms): 26 s on 16 vCPUs (Intel Xeon).", "melt, quench and vibrations of the glass with PET-MAD, 6 runs (113 atoms): 1,828 to 2,548 s each on 4 vCPUs (AMD EPYC).", "r²SCAN relaxation of the glass in our DFT code, 6 runs (113 atoms): 233 to 663 s each on 16 vCPUs (AMD EPYC, Intel Xeon).", "levels of the glass in our DFT code, once with HSE06 and twice with dielectric-dependent PBE0, 6 runs (113 atoms): 206 to 513 s each on 16 vCPUs (AMD EPYC, Intel Xeon).", "melt and quench of the insulator on the channel with PET-MAD, 10 runs (229 atoms): 479 to 1,027 s each on 16 vCPUs (Intel Xeon).", "r²SCAN relaxation of the stack in our DFT code, 10 runs (229 atoms): 150 to 307 s each on 16 vCPUs (AMD EPYC, Intel Xeon)."]}